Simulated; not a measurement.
{"reaction": "[Ce(H₃SiO₄)(H₂O)₇]³⁺ + e⁻ ⇌ [Ce(H₃SiO₄)(H₂O)₇]²⁺", "what": "Reduction of Ce(IV) with 1 × silicate, at a net charge of +3, to Ce(III), with no proton", "ligand": {"name": "silicate", "as_a_neutral_molecule": "H₄SiO₄", "SMILES_without_its_movable_protons,_and_with_its_donors_numbered": "[O-:1][Si]([O-:2])([O-:3])[O-:4]"}, "about": "An equilibrium in water at 25 °C and infinite dilution, of the sort that decides what wet etches, cleans and polishes dissolve and keep in solution. A complex here has one central atom, and is given in its lowest form found, with whatever number of bound waters that has. Ions and ligands are crossed to fill series, so many of these species would really precipitate, polymerise or react further, or form too slowly to be seen, and none of that is considered.", "series": ["Reduction of M(IV) with 1 × silicate, at a net charge of +3, to M(III), with no proton", "Reduction of Ce(IV) with 1 × L, at a net charge of +3, to Ce(III), with no proton", "Reduction of Ce(IV) with n × silicate, at a net charge of +4 − n, to Ce(III), with no proton", "Reduction of Ce(IV) with 1 × silicate, at a net charge of q, to Ce(III), with no proton"], "method": {"solvent": "There are two models of the water, both inside a continuum. The fuller one gives each solute 12 explicit outer waters, beyond any that are bound to its centre. The other has no outer waters. The continuum has no hydrogen bonds, and hydrates small or highly charged ions too weakly, so without outer waters a reaction that neutralises charge is often too favourable by many powers of ten.", "structures": "The learned potential OrbMol-v2, with a cheap continuum and corrections from DFT, searched the number of bound waters, the donors, the protons' places, the shape and the conformation. The lowest forms were then relaxed in B3LYP-D4 by PySCF, in C-PCM water with SMD's radii, with def2-SVP on H to F, def2-TZVP on heavier atoms (less the main groups' f functions), and diffuse functions on N, chalcogens and halogens. They were ranked by their free energy in ωB97M-V, the main method, less 8 kJ/mol for each bound water, which is our estimate of its gain from outer waters. The lowest was given outer waters, as were any close second and any likely form with one or two more bound waters, which may last only among outer ones. The lowest of those was then taken, by that method and the potential's vibrations, or by DFT's own where those were in doubt. It's used in every method. The model with no outer waters uses the form from which that cluster was begun, which needn't be its own lowest. Except under its clusters, a species is described below as it is with no outer waters.", "outer_waters": "The learned potential searched about 250 arrangements of the outer waters on that form, and B3LYP-D4 relaxed the whole of the likeliest cluster in which the solute keeps its protons and ligands. Its vibrations are from one-sided differences of DFT's forces, less the potential's estimate of their anharmonic error. A solute X has the chemical potential of X(H₂O)₁₂, less that of (H₂O)₁₂ at a twelfth of the liquid's concentration. One minimum so stands for the liquid's many arrangements. Bound waters may come off as it relaxes, which leaves more than 12 outer ones, and those further ones are subtracted at water's own chemical potential. The solute's conformation isn't searched again among the waters, so it may keep an inner hydrogen bond that they would really open. A free ligand, or an ion with only water's ligands, usually has the mean of two or three independent searches. Any CCSD(T) value with outer waters is ωB97M-V's, plus what CCSD(T) changes in the reaction without them, in which each proton is for this counted as H₃O⁺ less H₂O. There is none if a species has another form among the waters.", "free_energies": "All methods share the terms for nuclear motion: a rigid rotor with B3LYP-D4's unscaled harmonic vibrations, from differences of its forces, with Grimme's free-rotor entropy for modes under about 100 cm⁻¹. Small imaginary wavenumbers, which waters' nearly free turns often give, count as real. The terms include the spin's multiplicity and the symmetry number, which for a complex and its clusters is that of its donors on the nearest ideal polyhedron, halved if it's chiral and its ligand isn't. A linear complex has the whole molecule's, if that is larger. Other forms, conformers and orbital degeneracy aren't counted. Solutes are at 1 mol/L, and water is the pure liquid.", "stand_ins": "So it searched again, with a closed-shell element standing in for the centre, for the forms and outer waters of [Ce(H₃SiO₄)(H₂O)₇]³⁺, and for the forms and outer waters of [Ce(H₃SiO₄)(H₂O)₇]²⁺. DFT relaxed both results with the real element, and the second was taken if it was clearly lower or a new form.", "energies": "Final energies are single points by PySCF, in the def2-TZVPD basis with density fitting, in SMD's continuum of water at 25 °C, with SMD18's radii for Br and I and at least 2 Å for each metal. Elements past Kr have def2's scalar-relativistic core potentials, and there is no other relativity, no spin–orbit coupling and no counterpoise correction. The second continuum is C-PCM, with 1.2 times the van der Waals radii (1.32 Å for H, and at least 2.4 Å for metals) and no surface tensions. The values in a vacuum are on the same structures. There most ions with two or more negative charges don't bind their last electrons, which only the basis holds in. Ce has def2-TZVP, with no diffuse functions. Open shells are unrestricted. Several fillings of the centre's open shell were tried where its levels lie close. ", "water": "With outer waters, a water molecule's chemical potential is the step from (H₂O)₁₂ to (H₂O)₁₃, by the means of about 16 searches of each. Without them, it's that of one molecule in the continuum, at 55.34 mol/L.", "protons": "With outer waters, the proton's chemical potential is calculated, as the step from (H₂O)₁₂ to H⁺(H₂O)₁₂. Without them it isn't calculated: its hydration free energy is −1112.5 kJ/mol, which Tissandier and colleagues derived from measurements (as given by Kelly, Cramer and Truhlar, J. Phys. Chem. B 111, 408).", "electrons": "The electron is at the standard hydrogen electrode, with H₂ gas at 1 bar calculated in the same method.", "properties": "Charges, spins and Wiberg's bond orders are of ωB97M-V's orbitals in SMD, in intrinsic atomic orbitals that are built on the free atoms' Hartree–Fock orbitals. The frontier levels are that calculation's too, where the lowest empty one is often a diffuse state, and the dipole is about the centre of mass.", "tests": "Of 464 species that were searched again with twice the starts, 13 came out over 14 kJ/mol lower with outer waters, which is 2.5 powers of ten in a constant, and 13 as much higher. The largest fall was 25 kJ/mol. Of 925 searches of outer waters on ions that had several, 1 ended over 25 kJ/mol above their middle one, or the lower of two. Such a stray is left out, but wouldn't be noticed in a complex with a ligand, which nearly always has only one. In 189 reactions with no outer waters, ωB97M-V/def2-QZVPPD was 2.9 kJ/mol from the main method on average (4.2% of their free energies' mean size). In 189 reactions with no outer waters, ωB97M-V by Psi4 was 0.9 kJ/mol from the main method on average (1.3% of their free energies' mean size).", "runs": "The runs below include those on rival forms, whose warnings needn't apply to the forms that are used."}, "results": [{"model": "with 12 outer waters", "equation": "[Ce(H₃SiO₄)(H₂O)₇]³⁺ + e⁻ ⇌ [Ce(H₃SiO₄)(H₂O)₇]²⁺", "known_error": "Against 76 potentials that were measured, or follow from measured constants, ωB97M-V's values with 12 outer waters were 0.20 V off on average (34% of their mean size), with a mean error of +0.12. The other methods' average misses were: PBE0-D3(BJ) 0.19, r²SCAN-D4 0.31, CCSD(T) 0.08 (on 12). Between like-charged cases that differ only in the ion or the ligand, the 104 changes were off by 35% of their measured mean size, and 96% of the 83 of 0.2 V or more had the right sign. Within one oxidation state, the 46 changes were off by 14% of their measured mean size, and 100% of the 35 of 0.2 V or more had the right sign. The check of ωB97M-V, whose marks were 0.3 V, 50% and 85%, was passed. For the 11 with this case's charges, the mean error was +0.10, with a standard deviation of 0.11. For the 3 with this ion, the mean error was +0.38. Too few have this ligand to give an error for those.", "scatter": "Independent searches of one solute's outer waters scatter by about 6 kJ/mol, which here is a standard deviation of about 0.08 in the value.", "standard potential against the hydrogen electrode, in V": {"ωB97M-V": 1.89, "PBE0-D3(BJ)": 2.01, "r²SCAN-D4": 0.98}, "agreement": "The 3 methods agree in sign, and span 1.03, or 54% of ωB97M-V's value. They share the structures and the model of the water, whose errors aren't in that spread."}, {"model": "with no outer waters", "equation": "[Ce(H₃SiO₄)(H₂O)₇]³⁺ + e⁻ ⇌ [Ce(H₃SiO₄)(H₂O)₇]²⁺", "known_error": "Against 76 potentials that were measured, or follow from measured constants, ωB97M-V's values with no outer waters were 0.47 V off on average (83% of their mean size), with a mean error of +0.43. The other methods' average misses were: PBE0-D3(BJ) 0.36, r²SCAN-D4 0.27, LC-ωPBE-D3(BJ) 0.44, CCSD(T) 0.29 (on 12). Between like-charged cases that differ only in the ion or the ligand, the 104 changes were off by 29% of their measured mean size, and 99% of the 83 of 0.2 V or more had the right sign. Within one oxidation state, the 46 changes were off by 18% of their measured mean size, and 100% of the 35 of 0.2 V or more had the right sign. The check of ωB97M-V, whose marks were 0.3 V, 50% and 85%, was missed. For the 11 with this case's charges, the mean error was +0.71, with a standard deviation of 0.29. For the 3 with this ion, the mean error was +0.79. Too few have this ligand to give an error for those.", "standard potential against the hydrogen electrode, in V": {"ωB97M-V": 2.15, "PBE0-D3(BJ)": 1.99, "r²SCAN-D4": 1.09, "LC-ωPBE-D3(BJ)": 2.41}, "agreement": "The 4 methods agree in sign, and span 1.32, or 61% of ωB97M-V's value. They share the structures and the model of the water, whose errors aren't in that spread.", "in_another_continuum": {"ωB97M-V in C-PCM": 2.68}}], "free_energy's_parts_kJ_per_mol, with H₂ as the reductant": {"ωB97M-V energy in a vacuum": 34.8, "ωB97M-V SMD solvation": 909.7, "the protons' cited hydration": -1112.5, "B3LYP-D4 nuclear motion, with spin and symmetry": -39.1, "total with no outer waters": -207.2, "ωB97M-V change to the model with outer waters": 24.3, "total with 12 outer waters": -182.8}, "second_search": {"about": "The species were searched again, with twice the starts and other random numbers, and their outer waters once more. The record's other values are the first search's.", "equation": "[Ce(H₃SiO₄)(H₂O)₈]³⁺ + e⁻ ⇌ [Ce(H₃SiO₄)(H₂O)₈]²⁺", "ωB97M-V's standard potential against the hydrogen electrode, in V": {"with 12 outer waters": 1.74, "with no outer waters": 2.07}, "ωB97M-V_free_energy_above_the_first_search's_form_with_no_outer_waters_kJ_per_mol": {"[Ce(H₃SiO₄)(H₂O)₇]³⁺": 8.1, "[Ce(H₃SiO₄)(H₂O)₇]²⁺": 15.8}}, "species": [{"species": "[Ce(H₃SiO₄)(H₂O)₇]³⁺", "spin": "singlet", "coordination_number": 8, "shape": "square antiprismatic", "bonds_to_the_centre": [{"donor": "O of H₃SiO₄", "B3LYP-D4_lengths_Å": [2.079], "ωB97M-V_bond_orders": [1.24]}, {"donor": "H₂O", "B3LYP-D4_lengths_Å": [2.449, 2.462, 2.472, 2.475, 2.477, 2.479, 2.487], "ωB97M-V_bond_orders": [0.44, 0.42, 0.42, 0.41, 0.4, 0.4, 0.41]}], "ωB97M-V_charges_e": {"Ce": 1.53, "H₃SiO₄": -0.13, "H₂O, on average": 0.23}, "the_ligands'_movable_protons_are_on": {"O": 3}, "most_positive_proton": {"on": "O", "ωB97M-V_charge_e": 0.442, "B3LYP-D4_bond_length_Å": 0.972}, "ωB97M-V_levels_eV": {"highest filled": -11.948, "lowest empty": -2.755}, "ωB97M-V_dipole_D": 15.42, "ωB97M-V_SMD_solvation_energy_kJ_per_mol": -1829.8, "B3LYP-D4_zero_point_energy_kJ_per_mol": 570.4, "symmetry_number": 1, "searched": {"relaxations by the learned potential": 880, "constitutions ranked by DFT": 71, "forms that DFT began to relax": 21}, "other_forms": [{"form": "[Ce(H₃SiO₄)(H₂O)₈]³⁺", "spin": "singlet", "shape": "tricapped trigonal prismatic", "donors": {"O of H₃SiO₄": 1, "H₂O": 8}, "the_ligands'_movable_protons_are_on": {"O": 3}, "free_energy_above_it_with_no_outer_waters_kJ_per_mol": {"ωB97M-V": 6.5, "PBE0-D3(BJ)": 13.0, "r²SCAN-D4": 4.5, "LC-ωPBE-D3(BJ)": 14.2}}, {"form": "[Ce(H₃SiO₄)(H₂O)₆]³⁺", "spin": "singlet", "shape": "capped octahedral", "donors": {"O of H₃SiO₄": 1, "H₂O": 6}, "the_ligands'_movable_protons_are_on": {"O": 3}, "free_energy_above_it_with_no_outer_waters_kJ_per_mol": {"ωB97M-V": 13.8, "PBE0-D3(BJ)": 9.0, "r²SCAN-D4": 16.9, "LC-ωPBE-D3(BJ)": 7.9}}], "B3LYP-D4_harmonic_wavenumbers_cm⁻¹": "29 40 58 69 71 78 80 92 108 117 129 131 133 139 141 146 162 173 178 187 200 209 214 222 235 240 248 252 266 272 273 290 300 310 328 332 333 334 363 376 386 400 401 463 486 490 495 504 547 550 600 733 746 780 799 813 854 912 930 957 1553 1560 1561 1562 1562 1578 1598 3474 3484 3731 3732 3733 3734 3737 3783 3793 3800 3802 3806 3812 3814 3815 3816 3816", "B3LYP-D4_atoms_Å": "Ce 0.000 0.000 0.000; O -0.251 0.894 -1.860; Si -0.603 0.680 -3.436; O 0.619 -0.279 -3.967; O -0.752 2.053 -4.293; O -2.058 -0.072 -3.424; O 0.729 2.311 0.439; O -1.767 -1.411 -0.999; O 1.369 -1.334 -1.531; O -0.306 0.273 2.452; O 0.050 -2.237 1.058; O 2.312 -0.126 0.887; O -2.136 1.170 0.448; H -2.788 0.674 0.972; H -2.502 -0.346 -4.241; H 2.715 -1.010 0.870; H 1.237 2.483 1.249; H 0.400 -0.078 3.021; H -1.553 -2.352 -1.111; H 1.250 -1.174 -2.496; H 0.672 -2.334 1.799; H 0.674 -0.584 -4.886; H 0.034 2.574 -4.518; H -0.476 1.179 2.762; H -2.083 -1.094 -1.876; H 0.200 -3.004 0.479; H 2.439 0.210 1.790; H -2.601 1.444 -0.361; H 1.216 2.739 -0.285; H 1.441 -2.293 -1.399", "forms_compared_with_outer_waters": {"about": "Each is from its own search, and as DFT left it. Their free energies are by ωB97M-V and the learned potential's vibrations, and are unsure by about 10 kJ/mol. ", "forms": [{"form": "[Ce(H₃SiO₄)(H₂O)₇]³⁺", "spin": "singlet", "shape": "dodecahedral", "donors": {"O of H₃SiO₄": 1, "H₂O": 7}, "the_ligands'_movable_protons_are_on": {"O": 3}, "free_energy_kJ_per_mol": 0}, {"form": "[Ce(H₃SiO₄)(H₂O)₈]³⁺", "spin": "singlet", "shape": "tricapped trigonal prismatic", "donors": {"O of H₃SiO₄": 1, "H₂O": 8}, "the_ligands'_movable_protons_are_on": {"O": 3}, "free_energy_kJ_per_mol": 13}]}, "its_clusters_with_outer_waters": [{"hydrogen_bonds_given_to_the_outer_waters": 13, "hydrogen_bonds_taken_from_them": 3, "ωB97M-V_charge_on_them_e": 0.8, "B3LYP-D4_bonds_to_the_centre_Å": {"O of H₃SiO₄": [2.096], "H₂O": [2.375, 2.46, 2.47, 2.473, 2.482, 2.493, 2.532]}, "ωB97M-V_chemical_potential_less_that_with_no_outer_waters_kJ_per_mol": -29.5}], "the_first_cluster's_B3LYP-D4_atoms_Å": "Ce 0.000 0.000 0.000; O -0.462 0.458 -1.992; Si -1.422 0.175 -3.274; O -1.273 -1.406 -3.710; O -0.910 1.160 -4.466; O -2.983 0.491 -2.866; O 0.519 2.405 -0.035; O -1.774 -1.716 0.092; O 0.773 -1.844 -1.471; O -0.417 0.674 2.364; O 0.907 -1.773 1.565; O 2.354 0.296 -0.092; O -2.169 1.186 -0.015; H -2.725 1.157 0.801; H -3.490 -0.312 -2.609; H 2.896 -0.538 -0.178; H -0.112 3.021 0.432; H -0.152 0.117 3.139; H -1.465 -2.655 0.158; H 0.218 -1.997 -2.256; H 1.629 -1.459 2.170; H -1.983 -1.985 -3.361; H -1.361 1.139 -5.323; H -1.375 0.885 2.517; H -2.377 -1.613 0.875; H 1.264 -2.562 1.101; H 2.711 0.793 0.707; H -2.738 1.050 -0.795; H 1.403 2.669 0.265; H 1.030 -2.721 -1.098; O -3.231 -1.723 2.392; H -4.028 -2.275 2.391; H -2.525 -2.257 2.831; O 2.659 -0.861 3.408; H 1.932 -0.769 4.066; H 3.312 -1.459 3.803; O 0.274 -0.558 4.691; H -0.214 -1.374 4.889; H 0.110 0.031 5.445; O 0.971 2.975 3.107; H 0.994 3.058 4.073; H 0.460 2.152 2.926; O -0.914 4.142 1.421; H -1.794 3.822 1.675; H -0.335 3.928 2.187; O -1.008 -3.134 3.089; H -0.281 -2.600 2.692; H -0.659 -3.504 3.913; O -1.137 -4.325 0.628; H -1.192 -4.154 1.597; H -1.780 -5.023 0.430; O -3.480 -2.099 -2.121; H -3.019 -2.068 -1.255; H -4.222 -2.713 -2.019; O 3.809 -1.945 -0.342; H 4.495 -2.024 0.339; H 3.211 -2.694 -0.181; O 1.444 -3.998 0.003; H 0.540 -4.350 0.198; H 2.031 -4.760 -0.112; O -3.094 0.956 2.484; H -3.314 -0.001 2.601; H -3.677 1.468 3.063; O 3.207 1.515 2.107; H 3.112 0.717 2.675; H 2.514 2.128 2.438"}, {"species": "[Ce(H₃SiO₄)(H₂O)₇]²⁺", "spin": "doublet", "spins_tried": ["doublet"], "ωB97M-V_⟨S²⟩": 0.75, "coordination_number": 8, "shape": "dodecahedral", "bonds_to_the_centre": [{"donor": "O of H₃SiO₄", "B3LYP-D4_lengths_Å": [2.302], "ωB97M-V_bond_orders": [0.67]}, {"donor": "H₂O", "B3LYP-D4_lengths_Å": [2.582, 2.599, 2.601, 2.602, 2.603, 2.62, 2.639], "ωB97M-V_bond_orders": [0.3, 0.3, 0.29, 0.28, 0.3, 0.28, 0.27]}], "ωB97M-V_charges_e": {"Ce": 1.48, "H₃SiO₄": -0.5, "H₂O, on average": 0.15}, "ωB97M-V_spin_on_the_centre": 1.01, "the_ligands'_movable_protons_are_on": {"O": 3}, "most_positive_proton": {"on": "O", "ωB97M-V_charge_e": 0.429, "B3LYP-D4_bond_length_Å": 0.97}, "ωB97M-V_levels_eV": {"highest filled": -8.833, "lowest empty": 0.217}, "ωB97M-V_dipole_D": 14.75, "ωB97M-V_SMD_solvation_energy_kJ_per_mol": -920.2, "B3LYP-D4_zero_point_energy_kJ_per_mol": 558.9, "symmetry_number": 1, "searched": {"relaxations by the learned potential": 1320, "constitutions ranked by DFT": 99, "forms that DFT began to relax": 31}, "other_forms": [{"form": "[Ce(H₃SiO₄)(H₂O)₈]²⁺", "spin": "doublet", "shape": "capped square antiprismatic", "donors": {"O of H₃SiO₄": 1, "H₂O": 8}, "the_ligands'_movable_protons_are_on": {"O": 3}, "free_energy_above_it_with_no_outer_waters_kJ_per_mol": {"ωB97M-V": 13.8, "PBE0-D3(BJ)": 16.1, "r²SCAN-D4": 11.7, "LC-ωPBE-D3(BJ)": 19.1}}, {"form": "[Ce(H₃SiO₄)(H₂O)₆]²⁺", "spin": "doublet", "shape": "capped trigonal prismatic", "donors": {"O of H₃SiO₄": 1, "H₂O": 6}, "the_ligands'_movable_protons_are_on": {"O": 3}, "free_energy_above_it_with_no_outer_waters_kJ_per_mol": {"ωB97M-V": 7.7, "PBE0-D3(BJ)": 2.5, "r²SCAN-D4": 10.3, "LC-ωPBE-D3(BJ)": 0.4}}], "B3LYP-D4_harmonic_wavenumbers_cm⁻¹": "15i 29 43 52 57 62 67 73 84 88 97 103 109 113 118 119 125 130 151 163 174 185 201 206 209 211 222 234 238 244 248 252 259 260 264 267 271 274 290 330 350 359 366 376 386 391 392 395 421 436 458 690 725 777 798 825 855 874 910 1032 1561 1562 1564 1565 1569 1585 1587 3470 3487 3757 3758 3759 3760 3762 3805 3806 3809 3812 3813 3836 3837 3838 3840 3842", "B3LYP-D4_atoms_Å": "Ce 0.000 0.000 0.000; O 1.623 -1.544 -0.529; Si 3.203 -1.622 -0.638; O 3.858 -3.045 -1.141; O 3.693 -0.503 -1.760; O 3.809 -1.228 0.861; O -2.521 0.359 0.690; O 1.844 0.500 1.761; O 1.728 1.407 -1.345; O -0.310 2.492 0.680; O -1.402 -2.076 -0.770; O -0.492 -1.331 2.179; O -1.161 0.604 -2.226; H -3.001 1.027 0.175; H -1.174 2.896 0.502; H -0.930 -2.922 -0.727; H -2.047 0.235 -2.371; H 3.780 -3.816 -0.558; H -1.011 -2.138 2.034; H 2.135 1.424 1.804; H 1.377 1.856 -2.129; H 4.767 -1.182 0.998; H 4.639 -0.352 -1.911; H 2.491 0.870 -1.657; H 2.657 -0.030 1.593; H 0.303 -1.622 2.654; H -2.251 -2.230 -0.326; H -2.673 0.600 1.618; H 0.345 3.122 0.338; H -1.234 1.546 -2.445", "its_clusters_with_outer_waters": [{"hydrogen_bonds_given_to_the_outer_waters": 13, "hydrogen_bonds_taken_from_them": 7, "ωB97M-V_charge_on_them_e": 0.43, "B3LYP-D4_bonds_to_the_centre_Å": {"O of H₃SiO₄": [2.376], "H₂O": [2.568, 2.581, 2.595, 2.605, 2.621, 2.651, 2.674]}, "ωB97M-V_chemical_potential_less_that_with_no_outer_waters_kJ_per_mol": -12.2}], "the_first_cluster's_B3LYP-D4_atoms_Å": "Ce 0.000 0.000 0.000; O 1.794 -1.452 -0.562; Si 3.377 -1.449 -0.403; O 4.163 -2.760 -1.014; O 3.972 -0.158 -1.252; O 3.730 -1.282 1.207; O -2.379 0.156 0.955; O 1.761 0.615 1.804; O 1.794 1.545 -1.243; O -0.469 2.469 0.844; O -1.355 -2.055 -0.902; O -0.209 -1.557 2.048; O -1.276 0.932 -2.071; H -3.242 0.096 0.485; H -0.943 2.429 1.709; H -0.708 -2.655 -1.355; H -2.001 0.338 -2.377; H 4.019 -3.620 -0.592; H -0.943 -2.203 1.920; H 2.097 1.521 1.649; H 1.494 1.747 -2.164; H 4.681 -1.194 1.492; H 4.910 0.077 -1.192; H 2.638 1.050 -1.341; H 2.543 0.023 1.777; H 0.601 -2.081 2.283; H -1.718 -2.567 -0.136; H -2.479 0.803 1.684; H 0.378 2.944 0.991; H -1.707 1.787 -1.805; O -2.296 -3.222 1.369; H -2.269 -4.185 1.472; H -3.253 -2.958 1.435; O -3.193 -0.985 -2.527; H -2.565 -1.549 -2.003; H -3.405 -1.476 -3.335; O 0.710 1.821 -3.728; H 0.498 2.714 -4.041; H -0.114 1.496 -3.293; O 2.169 3.209 0.856; H 2.736 3.993 0.833; H 2.180 2.810 -0.046; O 2.054 -2.882 2.712; H 2.741 -2.329 2.275; H 2.235 -2.811 3.662; O -2.238 3.253 -1.078; H -1.588 3.139 -0.343; H -1.954 4.047 -1.554; O -1.979 1.932 3.029; H -1.516 1.278 3.617; H -2.530 2.487 3.600; O -4.722 -0.315 -0.395; H -4.330 -0.544 -1.274; H -5.404 0.352 -0.562; O 6.299 -1.006 1.886; H 6.442 -0.314 2.552; H 6.693 -1.804 2.273; O 0.704 -3.438 -1.963; H 1.213 -2.715 -1.499; H 0.845 -3.286 -2.910; O -0.668 -0.044 4.311; H 0.208 0.236 4.618; H -0.489 -0.603 3.515; O -4.880 -2.426 1.385; H -5.171 -2.069 2.238; H -4.909 -1.660 0.763"}], "run_times": ["a search by a learned potential (OrbMol-v2, with a cheap continuum), with single points by B3LYP-D4 in C-PCM water in PySCF, 4 runs (33 to 36 atoms): 638 to 1,376 s each on 16 vCPUs (AMD EPYC, Intel Xeon).", "relaxation of the likeliest forms by B3LYP-D4 in C-PCM water, in PySCF, 17 runs (24 to 36 atoms): 273 to 8,572 s each on 16 vCPUs (AMD EPYC, Intel Xeon).", "a search by a learned potential (OrbMol-v2, with a cheap continuum), with single points and forces by B3LYP-D4 in C-PCM water in PySCF, 6 runs (30 to 36 atoms): 931 to 2,510 s each on 16 vCPUs (AMD EPYC, Intel Xeon).", "a search by a learned potential (OrbMol-v2, with a cheap continuum and a closed-shell stand-in for the centre), with single points and forces by B3LYP-D4 in C-PCM water in PySCF, 5 runs (33 to 36 atoms): 1,374 to 3,063 s each on 16 vCPUs (AMD EPYC, Intel Xeon).", "a search by a learned potential (OrbMol-v2, with a cheap continuum), with single points by B3LYP-D4 in C-PCM water in PySCF (3 atoms): 18 s on 8 vCPUs (AMD EPYC).", "relaxation of the likeliest forms by B3LYP-D4 in C-PCM water, in PySCF (3 atoms): 17 s on 4 vCPUs (AMD EPYC).", "vibrations by B3LYP-D4 in C-PCM water, in PySCF, 2 runs (2 to 3 atoms): 5 to 7 s each on 4 vCPUs (AMD EPYC).", "def2-TZVPD single points in PySCF, in four functionals in SMD water, and in ωB97M-V also in C-PCM and a vacuum, 2 runs (2 to 3 atoms): 5 to 11 s each on 4 vCPUs (AMD EPYC).", "def2-TZVPD single points in PySCF, in four functionals in SMD water, and in ωB97M-V also in C-PCM and a vacuum, 35 runs (24 to 33 atoms): 650 to 2,185 s each on 8 vCPUs (AMD EPYC, Intel Xeon).", "def2-TZVPD single points in PySCF, in four functionals in SMD water, and in ωB97M-V also in C-PCM and a vacuum (36 atoms): 1,078 s on 16 vCPUs (AMD EPYC).", "vibrations by B3LYP-D4 in C-PCM water, in PySCF, 14 runs (27 to 33 atoms): 815 to 1,944 s each on 32 vCPUs (AMD EPYC, Intel Xeon).", "vibrations by B3LYP-D4 in C-PCM water, in PySCF, 3 runs (27 atoms): 1,760 to 3,157 s each on 16 vCPUs (AMD EPYC, Intel Xeon).", "a search of outer waters by a learned potential (OrbMol-v2, with a cheap continuum), 8 runs (66 to 69 atoms): 1,285 to 2,353 s each on 32 vCPUs (AMD EPYC, Intel Xeon).", "relaxation with outer waters by B3LYP-D4 in C-PCM water, in PySCF, 16 runs (66 to 69 atoms): 1,218 to 8,010 s each on 32 vCPUs (AMD EPYC, Intel Xeon).", "a search of outer waters by a learned potential (OrbMol-v2, with a cheap continuum), with a closed-shell stand-in for the centre, 8 runs (66 to 69 atoms): 1,316 to 2,848 s each on 32 vCPUs (AMD EPYC, Intel Xeon).", "def2-TZVPD single points in PySCF, in three functionals in SMD water, 4 runs (69 atoms): 1,635 to 2,107 s each on 60 vCPUs (AMD EPYC, Intel Xeon).", "def2-TZVPD single points in PySCF, in three functionals in SMD water, 4 runs (66 atoms): 2,018 to 3,422 s each on 32 vCPUs (AMD EPYC, Intel Xeon).", "vibrations with outer waters by B3LYP-D4 in C-PCM water, in PySCF, 28 runs (66 to 69 atoms): 2,234 to 6,758 s each on 32 vCPUs (AMD EPYC, Intel Xeon).", "a search by a learned potential (OrbMol-v2, with a cheap continuum and a closed-shell stand-in for the centre), with single points by B3LYP-D4 in C-PCM water in PySCF, 2 runs (33 atoms): 1,062 to 1,793 s each on 16 vCPUs (AMD EPYC, Intel Xeon).", "relaxation by B3LYP-D4 in C-PCM water, in PySCF (2 atoms): 17 s on 4 vCPUs (AMD EPYC)."]}